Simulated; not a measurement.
{"material": "amorphous Al₉₁Y₉ oxide", "family": "amorphous high-κ oxides", "design": {"base": "Al", "second": "Y", "second_percent": 9, "third": null, "third_percent": 0, "fourth": null, "fourth_percent": 0, "nitrogen": 0}, "nominal_atomic_percent": {"Al": 36.4, "O": 60.0, "Y": 3.6}, "method": "One cell of this glass, which learned potentials quenched from the melt and DFT then relaxed. One cell's values scatter about the glass's. Springs kept the hot anions from pairing. So fast a quench leaves more disorder than a real glass has, and the composition may really crystallise or unmix. VASP then calculated the cells in r²SCAN+rVV10 at one k-point, without spin. A cell counts as relaxed if no force is over 0.15 eV/Å. A learned potential proposes how the ions follow a strain or a field, and directions in which it slides are pinned. That can leave one cell's modulus a fifth too high. The moduli are Voigt's averages, an upper bound. Neighbours are counted within 1.32 times the cation's usual distance to its three nearest anions, and their means are over the cations. The mean bond length averages each kind of bond's median. The formation energy is from the elements' crystals and molecules, whose runs had their own cutoff and k-meshes, with no correction. The electrons' responses are plain r²SCAN's. The spectrum is of independent electrons on a finer mesh, with the empty bands raised by HSE06's shift. Tauc's line is fitted where α is 30,000 to 200,000 per cm, and no gap is given where it ends well below the cells' lowest transitions. The index is at 633 nm, from ε∞ in a finite field, with that spectrum's dispersion.", "check_against_measurements": {"summary": "Against measurements on dense films and bulk glasses of oxides and oxynitrides, this method's mean error, and its root-mean-square error in a change, were: density 1% low and 5% (45 cases); Young's modulus 18% low and 21% (29 cases); index 1% high and 3% (34 cases); dielectric constant κ 3% low and 37% (76 cases); Tauc gap 13% low and 23% (31 cases, and 1 with no value). Over amorphous materials of all sorts, they were 1% high and 2% for 50 bond lengths, and 1% high and 13% for 53 coordination numbers. No formation energy or thermal conductivity was compared.", "properties": {"density": {"bar": "met", "least_change_taken_as_resolved": "12%"}, "Young's modulus": {"bar": "missed, with an error in a change of 21% (23% among films), against a bar of 11% and 64% for predicting no change", "least_change_taken_as_resolved": "26%"}, "refractive index": {"bar": "missed, with an error in a change of 4.1% among films, against a bar of 3.5% and 19% for predicting no change", "least_change_taken_as_resolved": "7%"}, "dielectric constant κ": {"bar": "missed, with an error in a change of 37% (45% among films), against a bar of 15% and 90% for predicting no change", "least_change_taken_as_resolved": "57%"}, "Tauc gap": {"bar": "missed, with an error in a change of 23%, against a bar of 9% and 39% for predicting no change", "least_change_taken_as_resolved": "26%"}, "mean bond length": {"bar": "missed, with an error in a change of 2.7% among films, against a bar of 2% and 22% for predicting no change", "least_change_taken_as_resolved": "4%"}, "mean coordination number": {"bar": "missed, with an error in a change of 13% (15% among films), against a bar of 10% and 69% for predicting no change", "least_change_taken_as_resolved": "17%"}}}, "atoms_in_the_cell": {"Al": 36, "O": 60, "Y": 4}, "density_g_per_cm3": 3.477, "youngs_modulus_gpa": 153.565, "mean_coordination": 4.925, "mean_bond_length_angstrom": 1.902, "formation_energy_ev_per_atom": -3.291, "bulk_modulus_gpa": 121.531, "shear_modulus_gpa": 59.549, "failures": [], "structure_from_the_learned_potential": {"cubic_cell_side_angstrom": 10.314, "positions_angstrom": {"Al": [[7.645, 10.07, 5.971], [4.03, 3.989, 8.897], [2.87, 2.509, 6.67], [1.238, 3.739, 9.663], [3.158, 2.983, 1.222], [8.51, 0.061, 1.171], [9.943, 8.704, 2.748], [2.794, 5.841, 6.546], [6.482, 2.525, 3.319], [9.039, 2.138, 9.176], [4.96, 7.28, 1.998], [6.308, 9.01, 10.028], [7.596, 7.028, 4.755], [0.728, 3.955, 6.987], [5.664, 4.554, 5.948], [9.885, 5.617, 4.397], [4.957, 1.024, 5.534], [3.581, 0.585, 9.232], [4.809, 6.501, 9.301], [0.171, 0.752, 6.555], [8.288, 3.745, 5.076], [0.108, 6.48, 8.878], [4.369, 4.899, 3.48], [6.52, 2.545, 7.538], [2.417, 6.216, 0.498], [7.328, 7.261, 7.722], [6.373, 4.529, 0.896], [3.093, 9.532, 6.856], [0.797, 1.016, 1.103], [9.02, 9.451, 8.532], [9.977, 5.51, 1.534], [5.443, 1.432, 0.761], [1.954, 6.985, 3.359], [7.6, 6.833, 1.894], [1.654, 8.952, 9.389], [6.518, 9.774, 3.136]], "O": [[3.185, 9.139, 8.551], [1.262, 6.182, 4.738], [7.967, 5.259, 1.179], [1.036, 2.214, 6.286], [6.606, 6.581, 6.23], [8.732, 6.654, 8.483], [3.597, 1.015, 7.465], [2.893, 7.674, 6.261], [3.469, 1.888, 5.042], [4.206, 9.74, 5.495], [4.322, 5.559, 5.35], [6.554, 7.062, 3.338], [7.863, 8.923, 7.319], [9.331, 7.141, 2.055], [3.947, 1.439, 1.812], [10.222, 4.547, 2.985], [2.364, 3.344, 8.284], [8.078, 2.478, 3.963], [1.497, 9.955, 6.313], [8.03, 9.483, 9.956], [6.198, 2.908, 1.571], [0.249, 5.174, 10.195], [2.327, 4.166, 5.99], [10.282, 9.7, 1.304], [9.309, 7.418, 4.725], [5.283, 5.408, 1.991], [6.824, 8.971, 4.871], [10.164, 3.34, 8.514], [5.558, 4.888, 9.657], [2.904, 4.557, 0.073], [9.944, 4.181, 5.574], [3.688, 6.751, 3.27], [1.476, 7.279, 9.799], [4.904, 3.384, 7.257], [6.727, 0.399, 1.523], [4.859, 8.961, 2.855], [1.473, 2.641, 0.693], [6.455, 1.049, 6.533], [9.385, 1.526, 0.498], [5.774, 0.973, 3.918], [1.319, 1.26, 2.856], [0.227, 8.621, 8.305], [5.954, 7.725, 8.75], [1.278, 8.614, 3.557], [9.552, 0.771, 8.11], [5.16, 0.028, 9.894], [3.789, 5.72, 8.08], [1.424, 6.279, 1.897], [5.618, 3.794, 4.27], [8.311, 9.466, 2.775], [6.42, 7.783, 0.982], [0.977, 5.821, 7.431], [1.971, 0.23, 10.153], [7.323, 2.35, 9.028], [8.095, 5.342, 4.383], [7.224, 3.782, 6.478], [4.215, 2.382, 9.906], [3.081, 3.879, 2.809], [3.955, 7.121, 0.442], [9.288, 0.049, 5.545]], "Y": [[3.151, 0.222, 3.393], [1.336, 3.157, 4.009], [4.848, 7.743, 4.982], [0.617, 8.015, 6.011]]}}, "structure_relaxed_by_dft": {"cubic_cell_side_angstrom": 10.298, "positions_angstrom": {"Al": [[7.625, 10.048, 5.964], [4.023, 3.988, 8.873], [2.864, 2.513, 6.658], [1.237, 3.737, 9.648], [3.16, 2.976, 1.211], [8.493, 0.069, 1.168], [9.942, 8.703, 2.712], [2.783, 5.835, 6.517], [6.48, 2.514, 3.31], [9.021, 2.146, 9.171], [4.954, 7.266, 1.99], [6.299, 8.997, 10.021], [7.575, 7.008, 4.763], [0.726, 3.956, 6.984], [5.67, 4.564, 5.941], [9.867, 5.61, 4.406], [4.951, 1.036, 5.521], [3.575, 0.584, 9.215], [4.791, 6.497, 9.277], [0.169, 0.756, 6.546], [8.276, 3.733, 5.061], [0.107, 6.474, 8.866], [4.381, 4.889, 3.465], [6.505, 2.542, 7.535], [2.403, 6.205, 0.495], [7.31, 7.24, 7.718], [6.379, 4.506, 0.87], [3.095, 9.527, 6.843], [0.793, 1.022, 1.097], [9.0, 9.439, 8.514], [9.954, 5.497, 1.536], [5.432, 1.422, 0.76], [1.957, 6.97, 3.354], [7.579, 6.797, 1.907], [1.644, 8.947, 9.374], [6.515, 9.748, 3.133]], "O": [[3.178, 9.124, 8.537], [1.269, 6.172, 4.734], [7.972, 5.236, 1.167], [1.03, 2.217, 6.285], [6.582, 6.537, 6.235], [8.713, 6.644, 8.488], [3.585, 1.021, 7.454], [2.888, 7.669, 6.243], [3.46, 1.892, 5.03], [4.214, 9.731, 5.494], [4.313, 5.548, 5.328], [6.536, 7.056, 3.342], [7.84, 8.901, 7.308], [9.308, 7.124, 2.085], [3.938, 1.428, 1.803], [10.209, 4.538, 2.988], [2.357, 3.345, 8.27], [8.075, 2.458, 3.953], [1.502, 9.954, 6.293], [8.015, 9.475, 9.938], [6.191, 2.894, 1.564], [0.259, 5.173, 10.184], [2.323, 4.162, 5.978], [10.269, 9.68, 1.262], [9.285, 7.376, 4.787], [5.311, 5.399, 1.98], [6.814, 8.944, 4.865], [10.145, 3.343, 8.507], [5.55, 4.887, 9.629], [2.903, 4.554, 0.068], [9.919, 4.185, 5.582], [3.688, 6.728, 3.254], [1.472, 7.274, 9.784], [4.896, 3.387, 7.245], [6.71, 0.382, 1.517], [4.846, 8.943, 2.846], [1.472, 2.641, 0.692], [6.441, 1.043, 6.532], [9.363, 1.54, 0.511], [5.775, 0.968, 3.913], [1.307, 1.249, 2.847], [0.221, 8.612, 8.285], [5.939, 7.72, 8.743], [1.273, 8.6, 3.536], [9.528, 0.78, 8.101], [5.151, 0.028, 9.873], [3.776, 5.716, 8.06], [1.415, 6.269, 1.896], [5.624, 3.786, 4.262], [8.319, 9.474, 2.782], [6.423, 7.767, 0.987], [0.976, 5.814, 7.423], [1.968, 0.242, 10.132], [7.3, 2.354, 9.033], [8.07, 5.324, 4.362], [7.218, 3.763, 6.468], [4.211, 2.385, 9.889], [3.093, 3.87, 2.793], [3.945, 7.107, 0.443], [9.271, 0.039, 5.547]], "Y": [[3.138, 0.214, 3.391], [1.345, 3.152, 3.997], [4.836, 7.733, 4.967], [0.622, 8.012, 6.008]]}}, "run_times": ["melt and quench on the learned potential PET-MAD-S 1.6 (with VASP's single points, to correct its pressure), 6 runs (100 atoms): 6,303 to 8,056 s each on 4 vCPUs (AMD EPYC).", "r²SCAN+rVV10 relaxation in VASP, 6 runs (100 atoms): 234 to 425 s each on 16 vCPUs (AMD EPYC).", "r²SCAN response to a field in VASP, 4 runs (100 atoms): 705 to 1,425 s each on 16 vCPUs (AMD EPYC, Intel Xeon).", "r²SCAN+rVV10 force constants in VASP, 4 runs (100 atoms): 387 to 675 s each on 16 vCPUs (AMD EPYC, Intel Xeon).", "r²SCAN+rVV10 elastic constants in VASP, 6 runs (100 atoms): 539 to 1,568 s each on 16 vCPUs (AMD EPYC).", "HSE06 levels in VASP, 4 runs (100 atoms): 163 to 217 s each on 16 vCPUs (AMD EPYC, Intel Xeon).", "r²SCAN optical spectrum in VASP, 4 runs (100 atoms): 409 to 784 s each on 16 vCPUs (AMD EPYC)."]}